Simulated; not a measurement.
{"formula": "Mg2PN3", "space_group": "Cmc2_1", "property": "elastic stiffness", "method": {"name": "r²SCAN, from the stresses under strains of about 1% with the atoms relaxed, at 0 K", "program": "dft", "known_error": "In our tests of r²SCAN on semiconductors and insulators without moments, the bulk modulus was typically 6% from the measured one (167 crystals), and the shear modulus 4%, mostly too high (57)."}, "notes": ["The constants are the independent ones, in Voigt's notation, with x along a and y in the plane of a and b.", "The first three moduli are a polycrystal's, as Hill's means of Reuss's and Voigt's bounds, and they give the sound speeds and the Debye temperature. The hydrostatic bulk modulus is a single crystal's, in the limit of zero pressure. The minimum conductivity is Cahill's estimate of what vibrations alone would carry in the same solid fully disordered, at high temperature, and isn't the crystal's.", "An elastically stable crystal can still have unstable vibrations.", "The remaining notes are on the crystal's structure and ground state.", "The gap in r²SCAN is typically 20 to 30% too narrow, by our tests."], "values": {"bulk_modulus_GPa": 162, "shear_modulus_GPa": 94.3, "young_modulus_GPa": 237, "poisson_ratio": 0.26, "elastically_stable": true, "elastic_constants_GPa": {"C11": 315, "C12": 111, "C13": 102, "C22": 294, "C23": 117, "C33": 211, "C44": 139, "C55": 111, "C66": 76.6}, "density_g_per_cm3": 3.12, "hydrostatic_bulk_modulus_GPa": 159, "bulk_modulus_bounds_GPa": [159, 164], "shear_modulus_bounds_GPa": [90.5, 98.0], "universal_anisotropy_index": 0.45, "bulk_over_shear_modulus": 1.72, "young_moduli_along_x_y_z_GPa": [253, 218, 153], "linear_compressibilities_along_x_y_z_per_TPa": [1.63, 1.56, 3.09], "longitudinal_sound_speed_km_per_s": 9.6, "transverse_sound_speed_km_per_s": 5.5, "mean_sound_speed_km_per_s": 6.11, "debye_temperature_K": 823, "minimum_lattice_thermal_conductivity_W_per_m_K": 2.3}, "structure": {"cell": {"a": 9.724, "b": 5.653, "c": 4.707}, "sites": [["Mg", "8b", 0.1633, 0.1662, 0], ["P", "4a", 0, 0.338, 0.4778], ["N", "4a", 0, 0.3901, 0.1233], ["N", "8b", 0.1405, 0.1969, 0.5496]], "relaxed_in": "r²SCAN", "starting_structure": "a calculated one from the Materials Project"}, "ground_state": {"method": "r²SCAN", "program": "dft", "energy_above_hull_meV_per_atom": 0, "magnetic_order": "none"}, "run_times": {"this_property": ["r²SCAN relaxation in a fixed cell for the elastic constants, 6 runs (12 atoms, 126 k-points): from 12 s (5 steps) to 27 s (6 steps) on 16 vCPUs (AMD EPYC), summing to 1.9 min.", "r²SCAN relaxation in a fixed cell for the elastic constants (12 atoms, 126 k-points, 3 steps): 30 s on 4 vCPUs (Intel Xeon).", "Together these used 32 vCPU-minutes."]}}